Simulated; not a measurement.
{"formula": "La4SnSb", "space_group": "C2/c", "property": "magnetic ground state among collinear orders", "method": {"name": "r²SCAN", "program": "dft", "known_error": "On metals with no moment on V to Ni or in an f shell in our tests, it told rightly whether a magnet has a net moment or is an antiferromagnet in 4 of 7, gave moments to 7 of 18 that have no magnetic order, and made weak magnets' moments several times too large. Its competing phases and elements may have used any of our builds. Put on one zero, their energies agreed within 0.13 meV per atom in nine of ten, but about one magnetic run in fifty ended in another state."}, "notes": ["The moments are spins alone, and a site's is that within a sphere whose radius is about 0.4 of its atom's shortest bond.", "A label such as La1 counts that element's sites, in the structure's order."], "caution": "Some of these results are doubtful; see the notes after them.", "structure": {"cell": {"a": 9.269, "b": 14.704, "c": 6.54, "beta": 115.55}, "sites": [["La", "8f", 0.1119, 0.1895, 0.0747], ["La", "8f", 0.183, 0.4198, 0.3118], ["Sn", "4e", 0, 0.9987, 0.25], ["Sb", "4e", 0, 0.6209, 0.25]], "relaxed_in": "r²SCAN", "starting_structure": "a calculated one from the Alexandria database"}, "values": {"magnetic_order": "antiferromagnetic", "kind_of_order_is_decided_in_this_method": true, "net_moment_μB_per_formula_unit": 0.0, "site_moments_μB": {"La1": [0.02, -0.02], "La2": [0.05, -0.05]}, "list_of_orders": [{"order": "spins opposed in all of the La2–La2 pairs at 3.14 Å and all of the La1–La2 pairs at 3.94 Å", "energy_meV_per_magnetic_atom": -6.5}, {"order": "parallel spins", "energy_meV_per_magnetic_atom": 0}]}, "ground_state": {"method": "r²SCAN", "program": "dft", "energy_above_hull_meV_per_atom": 108}, "notes_on_the_results": {"notes": ["By their coarse meshes of k-points, the list's energies can be several meV off.", "Spins are opposed in all of the La2–La2 pairs at 3.13 Å and in none at 4.03 Å. Each spin is spread over several atoms or lies between them. The spin density's absolute value adds up to 1.14 μB per formula unit, and the moments within atomic spheres, without their signs, to 0.14. The state that counts as parallel spins has a net moment of 0.35 μB per formula unit, though part of that state's own spin density is opposed, so that its absolute value adds up to 0.65. DFT often gives a metal weak moments that the real one lacks, so this one's may not be real.", "This is the lowest state found from 19 collinear starts. The list's distances and energies, per magnetic atom, are from rougher runs with fewer k-points, on the structure relaxed from parallel spins. The order that ends lowest has all of La2–La2 at 3.14 Å opposed. With the two compared states relaxed and with the full k-points, this state lies 10.8 meV per magnetic atom below parallel spins. Most of the moment lies outside the spheres of the atoms that count as magnetic, so these energies aren't couplings between those atoms' spins. The list leaves out the starts that lost their opposed spins, or that were compared only on other k-points. With the full k-points, the start that is lowest in the list ends 4.4 meV per magnetic atom above this order, before either is relaxed. The atoms that count as magnetic here are half of the La.", "Its bands and formation energy have no values with spin–orbit coupling, since the run with it ended with other moments than the run without, which may or may not be the coupling's doing."]}}